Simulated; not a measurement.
{"title": "Co-reactant's ligand exchange, on amorphous InGaZnO₄ with 6.9 OH per nm²: first Si₂Cl₆ binds at O–H and loses Cl as HCl; and in this step H₂O replaces the grafted group's Cl with OH, releasing HCl", "sort": "co-reactant's ligand exchange", "process": "Steps of this sort occur in a co-reactant's half-cycle of atomic layer deposition. These molecules and this surface are one of many combinations that were calculated for comparison, and need not be a working process.", "equation": "O–Si(SiCl₃)Cl₂* + H₂O → O–Si(SiCl₃)Cl(OH)* + HCl", "notation": "A star marks what is bound to the surface. The atoms before a grafted atom count the surface's hydrogens that its ligands have taken, and it may be bonded to more. SiCl₃ is trichlorosilyl.", "surface": "amorphous InGaZnO₄ with 6.9 OH per nm², carrying the product of O–H* + Si₂Cl₆ → O–Si(SiCl₃)Cl₂* + HCl. Its Si atom is bonded to one O of the face's own", "molecules": ["Si₂Cl₆, hexachlorodisilane (HCDS)", "H₂O, water", "HCl, hydrogen chloride"], "series": [{"series": "on several surfaces: first Si₂Cl₆ binds at X–H and loses Cl as HCl; and in this step H₂O replaces the grafted group's Cl with OH, releasing HCl", "what_changes": "the surface", "here": "amorphous InGaZnO₄ with 6.9 OH per nm²"}, {"series": "on amorphous InGaZnO₄ with 6.9 OH per nm²: first a precursor of Si binds at O–H and loses Cl as HCl; and in this step H₂O replaces the grafted group's Cl with OH, releasing HCl", "what_changes": "the rest of the precursor", "here": "Si₂Cl₆"}], "method": {"slab": "The slab was cut from a glass that the learned potential PET-MAD-S 1.6 quenched from the melt, and that r²SCAN+rVV10 relaxed to zero stress. Its lower part is held, and carries three split water molecules. That potential placed the water, and annealed the slab, and r²SCAN+rVV10 then chose among several forms. This is one patch of 1.2 nm² of one glass, whose sites differ from each other and from other patches'. For this record DFT relaxed all but the 49 held atoms of the slab's 111 (Ga₁₂In₁₂Zn₁₂Si₂H₁₃O₅₅Cl₅), in a periodic cell of 10.83 by 10.76 Å at 88° (1.16 nm²) that is 30 Å high.", "dft": "Plane-wave PAW DFT in our DFT code, with a cutoff of 540 eV (around which the plane waves fade out), the Γ point alone, Gaussian smearing of 0.01 eV and a dipole correction. Each gas is one molecule in a box, at the same cutoff. Structures were converged on r²SCAN+rVV10's own forces, to 0.03 eV/Å unless a doubt says otherwise, by our optimiser, in which a learned potential only chooses the next point. Each energy is then a single point with a search for lower electronic states, magnetic ones included. The values in HSE06-D3(BJ), rev-vdW-DF2, RPBE and ωB97M-V are such single points on r²SCAN+rVV10's structures, and not those methods' own minima or saddles. RPBE has no dispersion term, so can put a state that dispersion binds, as it does a large adsorbed molecule, far too high.", "search": "Paths were searched with the potential PET-MAD (PET-MAD-S 1.6, learned from r²SCAN without spin), with D3(BJ) added. From 6 choices of reacting atoms it relaxed 224 poses with the bonds half made, tried to climb from 34 of them to saddles, and drove the bonds from 52 other starts, and found 1 path. The choices were of these sorts: at the grafted Si, with the molecule's hydrogen going straight to the Cl; at the grafted Si, with the molecule's proton passed on by an OH bonded to one Ga; at the grafted Si, with the molecule's proton passed on by an OH bonded to two Zn; at the grafted Si, with the molecule's proton passed on by an OH bonded to one Ga and one In. A second learned potential made 166 further searches for saddles and relaxed 200 poses of the adsorbed gas. The path that is given began as the second potential's proposal. 3 of the lowest paths were then tried in DFT. The record gives one that runs downhill from the gas if there is one, and otherwise the lowest, preferring those without side reactions. Each saddle has a negative curvature in DFT, and was followed down on both sides. A lower path, or another reaction altogether, may exist. Any barrier between the gas and the path's start wasn't searched for in DFT.", "zero_point_terms": "They are harmonic, from the vibrations of 8 atoms at and around the reacting bonds, with all the others held. Each is for r²SCAN+rVV10's own states, and needn't suit a method whose value is between others. ", "warnings": "The optimiser's points go through the program's interface for dynamics, which can warn of a trajectory's energy whenever the search jumps to an unrelated structure. A real change of electronic state at a given structure shows against its single point, and is then listed as a doubt."}, "known_errors": ["This sort of step missed our check against measurements. Against 4 measured apparent activation energies, of silanes with silica's OH and of water with Al–CH₃, with zero-point terms added, r²SCAN+rVV10 was off by 0.27 eV on average (31% of their mean size), and too low in 2. On the same structures the error was 0.26 eV (30%) in HSE06-D3(BJ), 0.28 eV (33%) in rev-vdW-DF2, 0.48 eV (56%) in RPBE. Of 5 differences over 0.3 eV between those cases, r²SCAN+rVV10 had the right sign in 3, and was off by 0.45 eV (55%) on average. One reference was measured in supercritical CO₂, and one is our slope through two measured rates. No barrier of a metal precursor, or on a nitride, was checked. As a rough test of energies, one molecule's ligand exchanges in r²SCAN+rVV10 released this share of a whole cycle's measured heat, which includes the film's condensation: 72% for Al₂O₃.", "In 97 random steps of this kind, searched with one potential, a second search with twice the tries found a path more than 0.1 eV lower, or one with no barrier, in 16, where barriers averaged 0.9 eV. Three slower ones hadn't ended, and neither search can find a mechanism that wasn't among its routes.", "On our structures, mostly of non-metals, VASP's single points repeated 133 of r²SCAN+rVV10's barriers to 0.008 eV on average (1% of their mean size), and 159 reaction energies to 0.012 eV (1%). A finer k-mesh moved such values by under 0.01 eV on average (under 1%), and by 0.17 eV at most.", "Energies are electronic ones, extrapolated to no smearing, with no zero-point, thermal or entropy terms and no spin–orbit coupling. They hold for this slab and coverage, and the slab's size wasn't varied for this case."], "reacting_bonds": {"site_and_mechanism": "at the grafted Si, with the molecule's hydrogen going straight to the Cl", "bonds_to_form": ["H113–Cl111", "Si105–O112"], "bonds_to_break": ["O112–H113", "Si105–Cl111"]}, "outcome": "Three saddles were found on the path.", "values": [{"quantity": "barrier", "definition": "The energy of saddle 2 less that of intermediate 1. It's the path's largest rise from a minimum to a later saddle. In ωB97M-V, another of the path's saddles or minima gives a larger value, which is the one given.", "eV": {"r²SCAN+rVV10": 0.95, "HSE06-D3(BJ)": 0.86, "rev-vdW-DF2": 0.86, "RPBE": 0.88, "ωB97M-V": 0.88}, "agreement": "The slab's 4 methods with dispersion span 0.09 eV, or 9% of r²SCAN+rVV10's value.", "zero_point_term_to_add_eV": {"r²SCAN+rVV10": -0.04}}, {"quantity": "saddle's energy from the gas", "definition": "The energy of saddle 2 less that of the reactants apart. It's negative where the saddle lies below the gas's level. In ωB97M-V, another of the path's saddles or minima gives a larger value, which is the one given.", "eV": {"r²SCAN+rVV10": -0.07, "HSE06-D3(BJ)": -0.01, "rev-vdW-DF2": 0.03, "RPBE": 0.69, "ωB97M-V": 0.02}, "agreement": "The slab's 4 methods with dispersion lie on both sides of zero, and span 0.10 eV. RPBE, without dispersion, has the opposite sign to r²SCAN+rVV10.", "zero_point_term_to_add_eV": {"r²SCAN+rVV10": 0.08}}, {"quantity": "reverse barrier, out of an earlier well", "definition": "The energy of saddle 1 less that of intermediate 1. It's the largest such rise on the way back from the path's end. Intermediate 1 comes before the step's own change is complete, and from the path's end back to it the largest rise is only 0.42 eV in r²SCAN+rVV10.", "eV": {"r²SCAN+rVV10": 0.66, "HSE06-D3(BJ)": 0.66, "rev-vdW-DF2": 0.65, "RPBE": 0.73, "ωB97M-V": 0.62}, "agreement": "The slab's 4 methods with dispersion span 0.04 eV, or 6% of r²SCAN+rVV10's value.", "zero_point_term_to_add_eV": {"r²SCAN+rVV10": -0.03}}, {"quantity": "adsorption energy", "definition": "The energy of the adsorbed complex less that of the reactants apart. It's negative where the gas binds, before it reacts. Only places near the reacting sites were searched.", "eV": {"r²SCAN+rVV10": -0.78, "HSE06-D3(BJ)": -0.64, "rev-vdW-DF2": -0.63, "RPBE": -0.09, "ωB97M-V": -0.71}, "agreement": "The slab's 4 methods with dispersion agree on the sign, and span 0.15 eV, or 19% of r²SCAN+rVV10's value. RPBE, without dispersion, has the same sign as r²SCAN+rVV10.", "zero_point_term_to_add_eV": {"r²SCAN+rVV10": 0.12}}, {"quantity": "reaction energy", "definition": "The energy of the products apart less that of the reactants apart. It's negative where the step releases energy. The surface after was relaxed from this path's end, and may not be in its lowest form.", "eV": {"r²SCAN+rVV10": -0.13, "HSE06-D3(BJ)": -0.04, "rev-vdW-DF2": -0.1, "RPBE": 0.01, "ωB97M-V": -0.15}, "agreement": "The slab's 4 methods with dispersion agree on the sign, and span 0.11 eV, or 85% of r²SCAN+rVV10's value.", "zero_point_term_to_add_eV": {"r²SCAN+rVV10": -0.05}}, {"quantity": "reaction energy to the lowest product found", "definition": "The same equation's energy, to the lowest product of a separate search over sites and conformers, which a learned potential proposed and DFT relaxed. No path to that product was calculated. This case's series take this value. Its route or site, before it relaxed: at the grafted Si, with the molecule's hydrogen going straight to the Cl. In it Si105 is bonded to O66, O112, Cl111 and Si107; O112 is bonded to H114 and Si105.", "eV": {"r²SCAN+rVV10": -0.34, "HSE06-D3(BJ)": -0.3, "rev-vdW-DF2": -0.32, "RPBE": -0.31, "ωB97M-V": -0.31}, "agreement": "The slab's 4 methods with dispersion agree on the sign, and span 0.04 eV, or 12% of r²SCAN+rVV10's value. RPBE, without dispersion, has the same sign as r²SCAN+rVV10."}, {"quantity": "reaction energy before anything leaves", "definition": "The energy of the path's end less that of the reactants apart.", "eV": {"r²SCAN+rVV10": -0.49, "HSE06-D3(BJ)": -0.44, "rev-vdW-DF2": -0.44, "RPBE": -0.01, "ωB97M-V": -0.42}, "agreement": "The slab's 4 methods with dispersion agree on the sign, and span 0.07 eV, or 14% of r²SCAN+rVV10's value.", "zero_point_term_to_add_eV": {"r²SCAN+rVV10": 0.0}}, {"quantity": "desorption energy of what leaves", "definition": "The energy of the products apart less that of the path's end. It includes the surface's relaxation afterwards, and no barrier to it was searched for.", "eV": {"r²SCAN+rVV10": 0.36, "HSE06-D3(BJ)": 0.4, "rev-vdW-DF2": 0.34, "RPBE": 0.02, "ωB97M-V": 0.28}, "agreement": "The slab's 4 methods with dispersion agree on the sign, and span 0.12 eV, or 33% of r²SCAN+rVV10's value.", "zero_point_term_to_add_eV": {"r²SCAN+rVV10": -0.05}}], "rate_constants": {"about": "log₁₀ of rates in s⁻¹ over one saddle at one site, by harmonic transition-state theory. Each takes its method's energies, and r²SCAN+rVV10's quantum vibrations of the atoms that the zero-point terms cover, with those under 50 cm⁻¹ raised to that. The spread is that of the methods with dispersion. It isn't the whole error, since tunnelling, other paths, anharmonic motion and the other atoms' entropy are left out. None is given where a barrier is too low for the theory, or from a molecule that the method binds by under 3kT. They haven't been checked against measurements, and aren't rates of growth or etching.", "tables": [{"of": "From the gas over saddle 2. It's for a free site and an ideal gas at 1 Torr, and holds while adsorbed molecules mostly desorb again. None is given where they would mostly fill the site. In ωB97M-V another saddle or minimum gives a larger rise, so there the step is probably slower. ", "rates": [{"celsius": 100, "log10_per_second": {"r²SCAN+rVV10": null, "HSE06-D3(BJ)": 1.3, "rev-vdW-DF2": 0.8, "RPBE": -8.1, "ωB97M-V": 1.4}}, {"celsius": 200, "log10_per_second": {"r²SCAN+rVV10": 2.1, "HSE06-D3(BJ)": 1.4, "rev-vdW-DF2": 1.0, "RPBE": -6.0, "ωB97M-V": 1.5}, "spread_in_decades": 1.1}, {"celsius": 300, "log10_per_second": {"r²SCAN+rVV10": 2.1, "HSE06-D3(BJ)": 1.5, "rev-vdW-DF2": 1.2, "RPBE": -4.6, "ωB97M-V": 1.6}, "spread_in_decades": 0.9}, {"celsius": 400, "log10_per_second": {"r²SCAN+rVV10": 2.1, "HSE06-D3(BJ)": 1.6, "rev-vdW-DF2": 1.4, "RPBE": -3.6, "ωB97M-V": 1.7}, "spread_in_decades": 0.7}]}, {"of": "From intermediate 1 over saddle 2. In ωB97M-V another saddle or minimum gives a larger rise, so there the step is probably slower.", "rates": [{"celsius": 100, "log10_per_second": {"r²SCAN+rVV10": 0.5, "HSE06-D3(BJ)": 1.7, "rev-vdW-DF2": 1.7, "RPBE": null, "ωB97M-V": 2.0}, "spread_in_decades": 1.5}, {"celsius": 200, "log10_per_second": {"r²SCAN+rVV10": 3.2, "HSE06-D3(BJ)": 4.1, "rev-vdW-DF2": 4.1, "RPBE": null, "ωB97M-V": 4.4}, "spread_in_decades": 1.2}, {"celsius": 300, "log10_per_second": {"r²SCAN+rVV10": 4.9, "HSE06-D3(BJ)": 5.7, "rev-vdW-DF2": 5.7, "RPBE": null, "ωB97M-V": 5.9}, "spread_in_decades": 1.0}, {"celsius": 400, "log10_per_second": {"r²SCAN+rVV10": 6.1, "HSE06-D3(BJ)": 6.8, "rev-vdW-DF2": 6.8, "RPBE": null, "ωB97M-V": 7.0}, "spread_in_decades": 0.9}]}, {"of": "Backwards from intermediate 1 over saddle 1.", "rates": [{"celsius": 100, "log10_per_second": {"r²SCAN+rVV10": 3.7, "HSE06-D3(BJ)": 3.6, "rev-vdW-DF2": 3.9, "RPBE": null, "ωB97M-V": 4.2}, "spread_in_decades": 0.6}, {"celsius": 200, "log10_per_second": {"r²SCAN+rVV10": 5.5, "HSE06-D3(BJ)": 5.5, "rev-vdW-DF2": 5.7, "RPBE": null, "ωB97M-V": 5.9}, "spread_in_decades": 0.4}, {"celsius": 300, "log10_per_second": {"r²SCAN+rVV10": 6.6, "HSE06-D3(BJ)": 6.6, "rev-vdW-DF2": 6.8, "RPBE": null, "ωB97M-V": 7.0}, "spread_in_decades": 0.4}, {"celsius": 400, "log10_per_second": {"r²SCAN+rVV10": 7.5, "HSE06-D3(BJ)": 7.5, "rev-vdW-DF2": 7.6, "RPBE": null, "ωB97M-V": 7.8}, "spread_in_decades": 0.3}]}]}, "notes": ["Where two minima follow each other on the path, the saddle between them wasn't located. They can differ in conformation or in bonding."], "states": {"about": "All of these are r²SCAN+rVV10's, unless a key names another method. An atom's number is its place in the cell, and a bonded neighbour is any atom within about 1.3 times the sum of the covalent radii, which at a saddle can be a mere contact. Energies count from the surface before the step, with any arriving gas far away. An imaginary wavenumber is from DFT's curvature along a direction that the optimiser's model gave, so its size is a lower limit. Stiff vibrations are the harmonic ones above 1300 cm⁻¹, of the atoms around the reacting bonds alone. Bader's charges are left out where their basins were doubtful, and on a slab with covalent bonds between like atoms, where their signs can mislead. Löwdin's are on another scale, and are too positive by the electrons that their orbitals miss, as their mean shows. A slab's gap and edges are those of the whole thin slab at its k-points, surface states and underside included, so they aren't the material's own. Where a molecule has no bound empty level, its LUMO is a state of its box. The dipole is the whole cell's, and is positive where its positive end is on top.", "in_order": [{"state": "the surface before the step", "is": "a minimum", "lengths_Å": {"Si105–Cl111": 2.07}, "bonded_neighbours_Å": {"Si105": "O66 1.59, Cl110 2.07, Cl111 2.07, Si107 2.35", "Cl111": "Si105 2.07"}, "bader_charges_e": {"Si105": 2.46, "Cl111": -0.77}, "loewdin_charges_e": {"Si105": 1.1, "Cl111": -0.23, "mean of all atoms": 0.05}, "gap_eV": {"r²SCAN+rVV10": 1.87, "HSE06-D3(BJ)": 3.01}, "band_edges_from_the_vacuum_eV": {"r²SCAN+rVV10": {"highest_filled": -6.2, "lowest_empty": -4.33}, "HSE06-D3(BJ)": {"highest_filled": -7.03, "lowest_empty": -4.02}}, "dipole_e_Å": -0.57}, {"state": "the arriving gas", "is": "a molecule of H₂O", "lengths_Å": {"O112–H113": 0.96}, "stiff_vibrations_per_cm": [1642, 3811, 3913], "bonded_neighbours_Å": {"O112": "H113 0.96, H114 0.96", "H113": "O112 0.96"}, "bader_charges_e": {"O112": -1.13, "H113": 0.57}, "loewdin_charges_e": {"O112": -0.73, "H113": 0.43, "mean of all atoms": 0.04}, "homo_lumo_gap_eV": {"r²SCAN+rVV10": 7.22, "HSE06-D3(BJ)": 7.97}}, {"state": "the adsorbed complex", "is": "a minimum off the path, the lowest that was found with the gas whole, which may lie at another site", "energy_eV": -0.78, "lengths_Å": {"O112–H113": 0.97, "O112–Ga70": 2.19, "H114–O66": 1.86}, "stiff_vibrations_per_cm": [1657, 3495, 3717], "bonded_neighbours_Å": {"O66": "Si105 1.60, Ga81 1.84", "Ga70": "O79 1.85, O74 1.90, O77 1.91, O56 1.93, O112 2.19", "O112": "H113 0.97, H114 0.98, Ga70 2.19", "H113": "O112 0.97", "H114": "O112 0.98"}, "bader_charges_e": {"O66": -1.52, "Ga70": 1.98, "O112": -1.21, "H113": 0.61, "H114": 0.63, "sum over the atoms from the gas": 0.03}, "loewdin_charges_e": {"O66": -0.79, "Ga70": 1.09, "O112": -0.62, "H113": 0.42, "H114": 0.4, "mean of all atoms": 0.04}, "gap_eV": {"r²SCAN+rVV10": 1.84, "HSE06-D3(BJ)": 2.99}, "dipole_e_Å": -0.42, "other_bonds_since_the_reactants": "Ga70–O112 formed"}, {"state": "the path's start", "is": "a minimum", "energy_eV": -0.66, "lengths_Å": {"H113–Cl111": 2.33, "Si105–O112": 4.19, "O112–H113": 0.98, "Si105–Cl111": 2.45}, "other_bonds_since_the_reactants": "Ga70–O112 and O97–Si105 formed"}, {"state": "saddle 1", "is": "a saddle", "energy_eV": -0.36, "lengths_Å": {"H113–Cl111": 1.9, "Si105–O112": 4.22, "O112–H113": 1.02, "Si105–Cl111": 4.37}, "angles_deg": {"O112–H113–Cl111": 176, "Si105–Cl111–H113": 68, "H113–O112–Si105": 75, "Cl111–Si105–O112": 40}, "imaginary_wavenumber_per_cm": 40, "stiff_vibrations_per_cm": [1588, 2715, 3821], "bonded_neighbours_Å": {"Si105": "O66 1.58, O97 1.73, Cl110 2.04, Si107 2.34", "Cl111": "none", "O112": "H114 0.96, H113 1.02, Ga70 2.05", "H113": "O112 1.02"}, "bader_charges_e": {"Si105": 2.51, "Cl111": -0.77, "O112": -1.24, "H113": 0.63}, "loewdin_charges_e": {"Si105": 1.23, "Cl111": -0.6, "O112": -0.62, "H113": 0.37, "mean of all atoms": 0.04}, "gap_eV": {"r²SCAN+rVV10": 1.84, "HSE06-D3(BJ)": 2.98}, "dipole_e_Å": -0.42, "other_bonds_since_the_reactants": "Ga70–O112 and O97–Si105 formed"}, {"state": "intermediate 1", "is": "a minimum", "energy_eV": -1.02, "lengths_Å": {"H113–Cl111": 2.19, "Si105–O112": 4.81, "O112–H113": 0.99, "Si105–Cl111": 4.2}, "stiff_vibrations_per_cm": [1616, 3354, 3813], "bonded_neighbours_Å": {"Si105": "O66 1.59, O97 1.68, Cl110 2.07, Si107 2.33", "Cl111": "none", "O112": "H114 0.96, H113 0.99, Ga70 2.13", "H113": "O112 0.99"}, "loewdin_charges_e": {"Si105": 1.25, "Cl111": -0.53, "O112": -0.61, "H113": 0.4, "mean of all atoms": 0.04}, "gap_eV": {"r²SCAN+rVV10": 1.84, "HSE06-D3(BJ)": 2.99}, "dipole_e_Å": -0.45, "other_bonds_since_the_reactants": "Ga70–O112 and O97–Si105 formed"}, {"state": "intermediate 2", "is": "a minimum", "energy_eV": -0.98, "lengths_Å": {"H113–Cl111": 3.87, "Si105–O112": 2.96, "O112–H113": 0.97, "Si105–Cl111": 4.22}, "other_bonds_since_the_reactants": "Ga83–Cl111 and O97–Si105 formed, and Ga83–O97 parted"}, {"state": "saddle 2", "is": "a saddle", "energy_eV": -0.07, "lengths_Å": {"H113–Cl111": 2.16, "Si105–O112": 2.4, "O112–H113": 0.99, "Si105–Cl111": 5.12}, "angles_deg": {"O112–H113–Cl111": 162, "Si105–Cl111–H113": 16, "H113–O112–Si105": 127, "Cl111–Si105–O112": 25}, "imaginary_wavenumber_per_cm": 50, "stiff_vibrations_per_cm": [1643, 3245, 3808], "bonded_neighbours_Å": {"Si105": "O66 1.59, O97 1.79, Cl110 2.05, Si107 2.34", "Cl111": "none", "O112": "H114 0.96, H113 0.99", "H113": "O112 0.99"}, "bader_charges_e": {"Si105": 2.5, "Cl111": -0.78, "O112": -1.22, "H113": 0.62}, "loewdin_charges_e": {"Si105": 1.22, "Cl111": -0.62, "O112": -0.68, "H113": 0.39, "mean of all atoms": 0.04}, "gap_eV": {"r²SCAN+rVV10": 1.85, "HSE06-D3(BJ)": 2.75}, "dipole_e_Å": -0.54, "other_bonds_since_the_reactants": "O97–Si105 formed"}, {"state": "intermediate 3", "is": "a minimum", "energy_eV": -0.19, "lengths_Å": {"H113–Cl111": 1.73, "Si105–O112": 1.9, "O112–H113": 1.09, "Si105–Cl111": 4.23}, "other_bonds_since_the_reactants": "O97–Si105 formed"}, {"state": "intermediate 4", "is": "a minimum", "energy_eV": -0.19, "lengths_Å": {"H113–Cl111": 1.71, "Si105–O112": 1.89, "O112–H113": 1.09, "Si105–Cl111": 4.22}, "other_bonds_since_the_reactants": "O97–Si105 formed"}, {"state": "saddle 3", "is": "a saddle", "energy_eV": -0.14, "lengths_Å": {"H113–Cl111": 1.49, "Si105–O112": 1.76, "O112–H113": 1.27, "Si105–Cl111": 4.1}, "angles_deg": {"O112–H113–Cl111": 175, "Si105–Cl111–H113": 17, "H113–O112–Si105": 126, "Cl111–Si105–O112": 32}, "imaginary_wavenumber_per_cm": 120, "stiff_vibrations_per_cm": [1337, 3746], "bonded_neighbours_Å": {"Si105": "O66 1.60, O112 1.76, O97 2.20, Cl110 2.07, Si107 2.36", "Cl111": "H113 1.49", "O112": "H114 0.97, Si105 1.76", "H113": "Cl111 1.49"}, "loewdin_charges_e": {"Si105": 1.26, "Cl111": -0.4, "O112": -0.67, "H113": 0.29, "mean of all atoms": 0.04}, "gap_eV": {"r²SCAN+rVV10": 1.87, "HSE06-D3(BJ)": 3.02}, "dipole_e_Å": -0.34, "other_bonds_since_the_reactants": "O97–Si105 formed"}, {"state": "the path's end", "is": "a minimum", "energy_eV": -0.49, "lengths_Å": {"H113–Cl111": 1.34, "Si105–O112": 1.66, "O112–H113": 1.63, "Si105–Cl111": 4.19}, "stiff_vibrations_per_cm": [2207, 3737], "bonded_neighbours_Å": {"Si105": "O66 1.59, O112 1.66, Cl110 2.05, Si107 2.35", "Cl111": "H113 1.34", "O112": "H114 0.97, Si105 1.66", "H113": "Cl111 1.34"}, "loewdin_charges_e": {"Si105": 1.29, "Cl111": -0.24, "O112": -0.72, "H113": 0.27, "mean of all atoms": 0.04}, "gap_eV": {"r²SCAN+rVV10": 1.88, "HSE06-D3(BJ)": 3.02}, "dipole_e_Å": -0.46}, {"state": "the surface after the step", "is": "a minimum", "lengths_Å": {"Si105–O112": 1.65}, "stiff_vibrations_per_cm": [3821], "bonded_neighbours_Å": {"Si105": "O66 1.59, O112 1.65, Cl110 2.05, Si107 2.34", "O112": "H114 0.96, Si105 1.65"}, "loewdin_charges_e": {"Si105": 1.29, "O112": -0.75, "mean of all atoms": 0.04}, "gap_eV": {"r²SCAN+rVV10": 1.89, "HSE06-D3(BJ)": 3.03}, "band_edges_from_the_vacuum_eV": {"r²SCAN+rVV10": {"highest_filled": -5.92, "lowest_empty": -4.03}, "HSE06-D3(BJ)": {"highest_filled": -6.75, "lowest_empty": -3.72}}, "dipole_e_Å": -0.38}, {"state": "the leaving gas", "is": "a molecule of HCl", "lengths_Å": {"H113–Cl111": 1.28}, "stiff_vibrations_per_cm": [2973], "bonded_neighbours_Å": {"Cl111": "H113 1.28", "H113": "Cl111 1.28"}, "bader_charges_e": {"Cl111": -0.29, "H113": 0.29}, "loewdin_charges_e": {"Cl111": -0.19, "H113": 0.28, "mean of all atoms": 0.05}, "homo_lumo_gap_eV": {"r²SCAN+rVV10": 7.77, "HSE06-D3(BJ)": 8.29}}]}, "structures": {"about": "Positions in Å of the reacting groups and the atoms that hold them, with the vacuum along +z. The slab is periodic in its plane, so two bonded atoms may be printed a cell apart. The minima and saddles are r²SCAN+rVV10's.", "the path's start": "O66 7.41 6.38 17.78; Ga70 8.41 3.35 15.19; O97 6.20 8.56 17.10; Si105 5.87 6.80 17.64; Si107 4.29 7.47 19.23; Cl110 4.98 6.22 15.86; Cl111 5.28 4.61 18.57; O112 7.99 3.20 17.31; H113 7.18 3.63 17.65; H114 8.73 3.55 17.84", "saddle 1": "O66 7.40 6.51 17.87; Ga70 8.41 3.37 15.22; O97 6.13 8.78 17.09; Si105 5.97 7.14 17.63; Si107 4.54 7.38 19.47; Cl110 5.00 6.20 16.11; Cl111 5.47 2.89 18.52; O112 8.02 3.48 17.23; H113 7.12 3.24 17.65; H114 8.73 3.21 17.83", "saddle 2": "O66 7.41 6.53 17.97; Ga70 8.40 3.36 15.03; O97 6.15 8.69 17.14; Si105 5.92 7.03 17.75; Si107 4.34 7.54 19.40; Cl110 5.02 6.19 16.10; Cl111 5.53 1.93 18.15; O112 5.38 4.96 18.86; H113 5.33 4.06 18.46; H114 6.07 4.86 19.52", "saddle 3": "O66 7.47 6.56 18.00; Ga70 8.39 3.36 15.04; O97 6.12 8.79 17.11; Si105 5.90 6.84 18.09; Si107 4.84 8.25 19.66; Cl110 4.88 6.28 16.38; Cl111 5.81 2.76 18.45; O112 5.36 5.43 19.00; H113 5.60 4.21 18.70; H114 5.47 5.49 19.95", "the path's end": "O66 7.43 6.03 17.94; Ga70 8.40 3.37 15.01; O97 5.88 9.25 17.03; Si105 5.86 6.21 18.16; Si107 5.33 8.09 19.48; Cl110 4.88 6.17 16.36; Cl111 5.80 2.04 18.49; O112 5.27 4.92 19.01; H113 5.61 3.34 18.73; H114 5.02 5.10 19.92"}, "notes_on_the_results": {"doubts": ["The barrier counts from intermediate 1, in which a bond has already changed, and which lies 0.24 eV below the whole adsorbed gas."]}, "run_times": ["search for the lowest product with the learned potential PET-MAD and D3(BJ), 2 runs (113 to 114 atoms): 478 to 601 s each on 16 vCPUs (AMD EPYC, Intel Xeon).", "first guesses at the step's saddles with the learned potential PET-MAD and D3(BJ), 2 runs (113 to 114 atoms): 403 to 677 s each on 16 vCPUs (AMD EPYC, Intel Xeon).", "relaxations with a learned potential, and not DFT, 3 runs (111 to 114 atoms): 34 to 37 s each on one shared H100.", "checks of the proposed structures with the learned potential PET-MAD and D3(BJ), 3 runs (113 to 114 atoms): 29 to 252 s each on 8 vCPUs (Intel Xeon).", "r²SCAN+rVV10 relaxation in our DFT code, with the learned potential PET-MAD choosing the steps, 17 runs (105 to 114 atoms): 33 to 275 s each on 16 vCPUs (AMD EPYC, Intel Xeon).", "r²SCAN+rVV10 single point in our DFT code, with a search for lower electronic states, 26 runs (105 to 114 atoms): 55 to 236 s each on 16 vCPUs (AMD EPYC, Intel Xeon).", "r²SCAN+rVV10 relaxation of a molecule in our DFT code, with the learned potential PET-MAD choosing the steps, 3 runs (2 to 8 atoms): 12 to 35 s each on 8 vCPUs (AMD EPYC, Intel Xeon).", "r²SCAN+rVV10 single point of a molecule in our DFT code, with a search for lower electronic states, 3 runs (2 to 8 atoms): 15 to 43 s each on 8 vCPUs (AMD EPYC, Intel Xeon).", "search for the step's paths with the learned potential PET-MAD and D3(BJ) (114 atoms): 12,536 s on 16 vCPUs (AMD EPYC).", "searches for saddles and their ends with a learned potential, and not DFT, 3 runs (114 atoms): 54 to 776 s each on one shared H100.", "turning groups about their bonds, with no energies: 4 s on 4 vCPUs (Intel Xeon).", "r²SCAN+rVV10 search for saddles and their ends in our DFT code, with the learned potential PET-MAD choosing the steps (114 atoms): 2,789 s on 16 vCPUs (Intel Xeon).", "rev-vdW-DF2 single point in our DFT code, with a search for lower electronic states, 2 runs (111 to 112 atoms): 56 to 59 s each on 16 vCPUs (AMD EPYC, Intel Xeon).", "RPBE single point in our DFT code, with a search for lower electronic states, 2 runs (111 to 112 atoms): 27 to 144 s each on 16 vCPUs (AMD EPYC, Intel Xeon).", "HSE06-D3(BJ) single point in our DFT code, with a search for lower electronic states, 2 runs (111 to 112 atoms): 16 s each on one H100.", "ωB97M-V single point in our DFT code, with a search for lower electronic states, 2 runs (111 to 112 atoms): 27 to 47 s each on one H100.", "rev-vdW-DF2 single point of a molecule in our DFT code, with a search for lower electronic states, 2 runs (2 to 3 atoms): 11 to 16 s each on 8 vCPUs (AMD EPYC).", "RPBE single point of a molecule in our DFT code, with a search for lower electronic states, 2 runs (2 to 3 atoms): 6 to 11 s each on 8 vCPUs (AMD EPYC).", "HSE06-D3(BJ) single point of a molecule in our DFT code, with a search for lower electronic states, 2 runs (2 to 3 atoms): 12 to 14 s each on 8 vCPUs (AMD EPYC).", "ωB97M-V single point of a molecule in our DFT code, with a search for lower electronic states, 2 runs (2 to 3 atoms): 34 to 42 s each on 8 vCPUs (AMD EPYC).", "rev-vdW-DF2 single points on 7 structures in our DFT code, with a search for lower electronic states (114 atoms): 403 s on 16 vCPUs (Intel Xeon).", "RPBE single points on 7 structures in our DFT code, with a search for lower electronic states (114 atoms): 291 s on 16 vCPUs (AMD EPYC).", "HSE06-D3(BJ) single points on 7 structures in our DFT code, with a search for lower electronic states (114 atoms): 110 s on one H100.", "ωB97M-V single points on 7 structures in our DFT code, with a search for lower electronic states (114 atoms): 193 s on one H100.", "r²SCAN+rVV10 force constants by finite differences in our DFT code, 8 runs (111 to 114 atoms): 378 to 1,021 s each on 16 vCPUs (AMD EPYC, Intel Xeon).", "r²SCAN+rVV10 force constants by finite differences in our DFT code, 2 runs (2 to 3 atoms): 30 to 35 s each on 8 vCPUs (AMD EPYC)."]}